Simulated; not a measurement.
{"formula": "Li4InSbO6", "space_group": "C2", "property": "effective masses", "method": {"name": "r²SCAN without spin–orbit coupling or phonons, as the bare bands' conductivity masses, averaged over each edge's carriers at 300 K", "program": "The DFT code and BoltzTraP2 26.3.1", "known_error": "In our tests against HSE06 with spin–orbit coupling, r²SCAN's mean masses were 8% off for the electrons of 12 semiconductors and 13% off for the holes of nine, which were mostly too light."}, "notes": ["A carrier's mass is the harmonic mean over directions.", "The distance to the next band is the least at one k-point, among the states within 0.1 eV of the edge.", "Coordinates of k are in the reciprocal axes of the conventional cell.", "The remaining notes are on the crystal's structure and ground state.", "The gap in r²SCAN is typically 20 to 30% too narrow, by our tests."], "caution": "Some of these results are doubtful; see the notes after them.", "structure": {"cell": {"a": 5.321, "b": 9.222, "c": 5.211, "beta": 109.87}, "sites": [["Li", "2a", 0, 0, 0], ["Li", "2a", 0, 0.3188, 0], ["Li", "2a", 0, 0.6411, 0], ["Li", "2b", 0, 0.155, 0.5], ["In", "2b", 0, 0.8214, 0.5], ["Sb", "2b", 0, 0.4877, 0.5], ["O", "4c", 0.2311, 0.4871, 0.2689], ["O", "4c", 0.2274, 0.6432, 0.7382], ["O", "4c", 0.2345, 0.3362, 0.7363]], "relaxed_in": "r²SCAN", "starting_structure": "a calculated one from the Open Quantum Materials Database"}, "values": {"electron_mass_mₑ": 0.47, "electron_masses_by_direction_mₑ": {"along b": 0.44, "at 5° from the normal to the bc plane": 0.45, "at 5° from c": 0.52}, "electron_density_of_states_mass_mₑ": 0.46, "effective_density_of_conduction_states_at_300_K_per_cm3": 7.8e+18, "conduction_bottom_at": "Γ", "distance_to_the_next_conduction_band_eV": 3.12, "hole_mass_mₑ": 2.5, "hole_masses_by_direction_mₑ": {"at 7° from the normal to the ab plane": 2.0, "along b": 2.3, "at 7° from a": 3.7}, "hole_density_of_states_mass_mₑ": 5.4, "effective_density_of_valence_states_at_300_K_per_cm3": 3.2e+20, "valence_top_at": "near k = (0.47, 0, −0.61)", "distance_to_the_next_valence_band_eV": 0.01}, "ground_state": {"method": "r²SCAN", "program": "dft", "energy_above_hull_meV_per_atom": 0, "magnetic_order": "none"}, "notes_on_the_results": {"notes": ["HSE06 puts the valence top at zone-boundary point k = (0, 1, 0), so the holes' masses may differ from these."]}, "run_times": {"this_property": ["r²SCAN single point with band energies, 5 runs (12 atoms, 80 k-points): from 7 s (bands at 303 k-points) to 12 s (bands at 320 k-points) on 16 vCPUs, summing to 45 s.", "r²SCAN single point with band energies (12 atoms, 80 k-points, bands at 1 k-point): 10 s on 4 vCPUs (Intel Xeon).", "BoltzTraP2, band interpolation and Boltzmann transport (12 atoms, 4 bands, 676 irreducible k-points): 16 s on 4 vCPUs (AMD EPYC).", "Together these used 14 vCPU-minutes."]}}